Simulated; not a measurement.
{"formula": "Y3Ag2", "space_group": "I4/mmm", "property": "a calculation that gave no result", "of": {"calculation": "magnetocrystalline anisotropy", "settings": {"functional": "r2SCAN", "self-consistent": false}}, "method": {"name": "magnetocrystalline anisotropy, for the crystal as relaxed in r²SCAN", "program": "dft"}, "notes": ["The remaining notes are on the crystal's structure and ground state.", "r²SCAN can give a metal moments that are too large, or that the real one lacks, and can choose the wrong order."], "structure": {"cell": {"a": 3.625, "c": 19.636}, "sites": [["Y", "2a", 0, 0, 0], ["Y", "4e", 0, 0, 0.1847], ["Ag", "4e", 0, 0, 0.4064]], "relaxed_in": "r²SCAN", "starting_structure": "a calculated one from the Alexandria database"}, "ground_state": {"method": "r²SCAN", "program": "dft", "energy_above_hull_meV_per_atom": 13, "magnetic_order": "antiferromagnetic"}, "notes_on_the_results": {"notes": ["The anisotropy is not settled, since the spins' response to spin–orbit coupling could not be solved."]}, "run_times": {"this_calculation": ["r²SCAN single point with force-theorem magnetic anisotropy, stopped by an error (10 atoms, 162 k-points, spin-polarised): 41 s on 16 vCPUs (AMD EPYC)."]}}